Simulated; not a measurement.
{"property": "capture of carriers at a defect's level", "host": "rock-salt MgO", "formula": "MgO", "space_group": "Fm-3m", "defect": "vanadium (V, which isn't a vacancy) on a site of Mg", "symbol": "V_Mg", "level": "(+1/0)", "series": ["Capture at the levels of V_Mg in rock-salt MgO", "Capture at the (+1/0) level of V_Mg in rock-salt MgO, alone and with a neighbouring defect", "Capture at the (+1/0) level of defects on a site of Mg in rock-salt MgO", "Capture at the (+1/0) level of V on a cation's site, in several hosts"], "method": "Every value is calculated by DFT, and not measured, in our plane-wave PAW DFT code. Each is under its method's name: the screened hybrid HSE06; DD-r²SCAN, which is r²SCAN with a share of 1/ε∞ = 0.333 of unscreened exact exchange; the middle-range hybrid HISS; or plain r²SCAN, whose gap is too narrow. The cell has 160 sites, on r²SCAN's lattice, with one mean-value k-point and smooth cutoffs centred on 510 eV (HSE06 and HISS) and 540 eV (DD-r²SCAN and r²SCAN). Each charge's start came from a search of many sites, shapes and spins in r²SCAN and HSE06. HSE06 relaxed those starts. To find two states that a downhill path joins, one charge's structure is then given the other charge and relaxed. Each method relaxed both states at those spins, and followed each along the line through the minima, with closed shells kept unpolarised. Lower electronic states were searched for at both minima's structures, and not at the other points. The points take a looser SCF tolerance than the default, which moved a test's energy by under 0.2 meV. Where the carrier leaves its orbital on the defect, the difference of the two curves is extended as a straight line. Levels have Kumagai and Oba's correction (Phys. Rev. B 89, 195205), and count from that method's own band edges. The ions beyond the cell are added, as a second vibration that a point charge displaces, to the relaxation energies, Huang–Rhys factors, light, barriers and cross-sections. Cross-sections follow Alkauskas, Yan and Van de Walle (Phys. Rev. B 90, 075202), on each method's anharmonic curves. All take HSE06's electron–phonon coupling with the bands within 26 meV of the edge, uncorrected for the cell's charge, and a point charge's Sommerfeld factor at HSE06's harmonic mean mass. That analysis is by our own code. There is no spin–orbit coupling, dispersion term, vibrational entropy or narrowing of the gap by vibrations.", "lab_check": {"result": "This kind missed most of the marks that were set before it was compared with measurements. Only its levels passed. The figures are HSE06's, mostly for Si, Ge and GaN, and no gate oxide or silicon nitride was checked.", "levels": "Passed in HSE06 and DD-r²SCAN, and missed in the other two. 55 of 57 were found, and missed by 0.13 eV on average (10% of the gap), and by up to 0.67. DD-r²SCAN's missed by 0.13, HISS's by 0.18 and r²SCAN's by 0.28. Differences within a host missed by 0.14 eV, which is 90% of their mean size, though those over 0.2 eV had the right sign in 93% of pairs. The only three in oxides (Ga₂O₃ and ZnO) were all about 0.4 eV too shallow (34 to 71% of their depth). HSE06's gaps of GaN and AlN are 8% too narrow, and the other hybrids' 5 to 16% too wide. Oxides' gaps may be further off.", "relaxation_energies": "Missed. 20 were too large by 0.17 eV on average (53% of the measured mean), as an offset and not a factor, and the other hybrids' were larger still. In GaN about 0.07 eV of that comes from how the measured ones are defined. Changes within a host were good to 28%, and those over 0.1 eV had the right sign in 96% of pairs. Ten phonon energies were 37% too low, largely as they leave out the ions beyond the cell.", "light": "Missed. All 16 energies were too low, by 0.45 eV on average (17%; DD-r²SCAN's missed by 12% and HISS's by 11%) and by up to 1.3 in ZnO, though changes over 0.2 eV within a host all had the right sign. Ten widths in GaN were within 11% on average, but their order was unreliable.", "cross_sections": "Missed badly. 30 of 44 got a value. The 16 that release under three times their relaxation energy were off by a median factor of 10, and by up to 10⁵. The other 14 were off by a median factor of about 6,000, and by up to 10¹⁰ or more, nearly all too low, as were all 7 at attractive centres.", "barriers": "Missed. The cross-sections' own had a value for only 11, which missed by 0.02 eV on average, or as much as their size. Of the 16 classical barriers on the curves, 8 were under 0.1 eV, and the rest were 0.12 to 2.3 eV. So a high barrier or a small cross-section here doesn't show that the real capture is slow."}, "known_error": "A random sample, of 69 levels of 25 defects, was repeated in HSE06 in a cell about twice as large, at one k-point. In gaps over 2 eV the levels moved by 0.3% of the gap on average, the relaxation energies by 1.5% of their mean and the barriers by 5% of theirs. In narrower gaps those were 1.3%, 7% and 27%, the last mostly in a few cases. Cross-sections typically moved under twofold, but at worst by over 10⁵ (in Ge). By the later, fuller set of those repeats, about one in nine distances between the minima, and one in seven Huang–Rhys factors, moved by 10% or more. Searching 26 crossings in all coordinates changed their barriers by about 20% of their mean, and lowered 5 by over 0.1 eV. In a small cell, VASP's HSE06 repeated 172 sums of the two relaxation energies to 0.3% of their mean in the wider gaps, and to 0.5% in the narrower. In one more it ended in another electronic state, and was 55% higher. A barrier that rests on an extended curve is rough. Searching 47 defects again, with three times the random moves, found a state that was over 0.1 eV lower at 5 of their 154 stable charges (3%), all in oxides.", "definitions": "Q is the mass-weighted distance along the straight line from the higher charge's minimum (x = 0) to the lower's (x = 1). A charge's relaxation energy is its energy at the other's structure above its own minimum. Its phonon energy is from the cell's curvature along Q about that minimum, and its Huang–Rhys factor counts the phonons in its relaxation. A barrier on the curves is the least classical energy at which the two states meet, with the carrier at its band's edge. Tunnelling or a crossing off the line can make a real activation energy far lower, and a repulsive centre's field adds to it. Marcus's is (released − λ)²/4λ, for the mean relaxation energy λ, where the two are within twofold. A capture is inverted if it releases more than the final charge's relaxation energy. Light's energies are vertical ones, between the level and that band's edge. They're given where they lie in the gap and both charges keep the carrier on the defect, and don't show that it glows. A width is at half height, for a Gaussian. It takes one vibration along the line for all those in the cell, and so is narrower than they would give wherever soft and stiff ones both take part. A cross-section is for direct capture by many phonons alone, into one final structure, and is the coefficient over √(3kT/m), with the density-of-states mass. It leaves out capture through excited or hydrogen-like states, other vibrations, Auger capture and light, so a real one can be far larger. The carrier is taken to be in its band, though many oxides trap holes by themselves. A host's atom between the sites, with an empty site beside it, has sometimes just swung aside by about 1 Å, with its bonds whole. A small v is a vacancy.", "notes_with_values_in_HSE06_unless_they_name_another_method": ["Some of these results are doubtful; see the notes after them."], "band_gap_eV": {"HSE06": 6.54, "DD-r²SCAN": 8.62, "HISS": 7.81, "r²SCAN": 5.69}, "level_above_valence_band_eV": {"HSE06": 3.71, "DD-r²SCAN": 4.56, "HISS": 4.18, "r²SCAN": 3.01}, "distance_between_the_minima_u½Å": {"HSE06": 1.08, "DD-r²SCAN": 1.11, "HISS": 1.11, "r²SCAN": 1.11}, "longest_move_of_an_atom_Å": {"HSE06": 0.1, "DD-r²SCAN": 0.1, "HISS": 0.1, "r²SCAN": 0.11}, "part_of_each_relaxation_energy_from_ions_beyond_the_cell_eV": 0.42, "states": [{"charge": 1, "net_spin_μB": 2, "structure_in_HSE06": "One V lies on a 6-fold site of Mg, with 6 O at 2.04 Å.", "relaxation_energy_eV": {"HSE06": 1.27, "DD-r²SCAN": 1.36, "HISS": 1.36, "r²SCAN": 1.22}, "phonon_energy_meV": {"HSE06": 79, "DD-r²SCAN": 81, "HISS": 81, "r²SCAN": 77}, "Huang_Rhys_factor": {"HSE06": 15.0, "DD-r²SCAN": 16.0, "HISS": 16.0, "r²SCAN": 15.0}}, {"charge": 0, "net_spin_μB": 3, "structure_in_HSE06": "One V lies on a 6-fold site of Mg, with 6 O at 2.14 Å.", "relaxation_energy_eV": {"HSE06": 1.29, "DD-r²SCAN": 1.38, "HISS": 1.38, "r²SCAN": 1.28}, "phonon_energy_meV": {"HSE06": 78, "DD-r²SCAN": 80, "HISS": 80, "r²SCAN": 76}, "Huang_Rhys_factor": {"HSE06": 16.0, "DD-r²SCAN": 17.0, "HISS": 17.0, "r²SCAN": 16.0}}], "electron_capture": {"reaction": "V_Mg(+1) + e⁻ → V_Mg(0)", "centre": "attractive", "energy_released_eV": {"HSE06": 2.83, "DD-r²SCAN": 4.06, "HISS": 3.64, "r²SCAN": 2.69}, "barrier_rests_on_an_extended_curve_in": "r²SCAN", "Marcus's_barrier_eV": {"HSE06": 0.47, "DD-r²SCAN": 1.33, "HISS": 0.93, "r²SCAN": 0.41}, "emitted_light_eV": {"HSE06": 1.54, "DD-r²SCAN": 2.68, "HISS": 2.25, "r²SCAN": 1.41}, "its_width_at_0_K_eV": {"HSE06": 0.77, "DD-r²SCAN": 0.8, "HISS": 0.8, "r²SCAN": 0.76}, "absorbed_light_that_frees_the_carrier_eV": {"HSE06": 4.1, "DD-r²SCAN": 5.41, "HISS": 5.0, "r²SCAN": 3.9}, "doubts_on_the_cross_section": "An attractive centre often captures much faster through its hydrogen-like states.", "direct_multiphonon_cross_section_at_300_K_cm²": {"HSE06": 1.8e-20, "DD-r²SCAN": "under 1e-24", "HISS": 4.7e-23, "r²SCAN": 4.5e-20}, "in_HSE06": {"coupling_eV_per_u½Å": 0.0044, "coupling_taken_at": "V_Mg(+1)", "Sommerfeld_factor_at_300_K": 9.9, "coefficient_at_300_K_cm³_per_s": 3.5e-13, "cross_section_cm²": {"150 K": 2.4e-20, "450 K": 2.6e-20}, "its_activation_energy_near_300_K_eV": 0.01}}, "hole_capture": {"reaction": "V_Mg(0) + h⁺ → V_Mg(+1)", "centre": "neutral", "energy_released_eV": {"HSE06": 3.71, "DD-r²SCAN": 4.56, "HISS": 4.18, "r²SCAN": 3.01}, "barrier_rests_on_an_extended_curve_in": "r²SCAN", "Marcus's_barrier_eV": {"HSE06": 1.15, "DD-r²SCAN": 1.87, "HISS": 1.43, "r²SCAN": 0.62}, "emitted_light_eV": {"HSE06": 2.44, "DD-r²SCAN": 3.21, "HISS": 2.81, "r²SCAN": 1.79}, "its_width_at_0_K_eV": {"HSE06": 0.75, "DD-r²SCAN": 0.78, "HISS": 0.78}, "absorbed_light_that_frees_the_carrier_eV": {"HSE06": 5.0, "DD-r²SCAN": 5.94, "HISS": 5.56, "r²SCAN": 4.29}, "doubts_on_the_cross_section": "The coupling along the line is very weak, as it is where symmetry forbids it, so other vibrations, or a band just past the edge, may carry the capture.", "direct_multiphonon_cross_section_at_300_K_cm²": {"HSE06": "under 1e-24", "DD-r²SCAN": "under 1e-24", "HISS": "under 1e-24", "r²SCAN": 1.7e-24}, "in_HSE06": {"coupling_eV_per_u½Å": 0.0001, "coupling_taken_at": "V_Mg(+1)", "Sommerfeld_factor_at_300_K": 1.0}}, "agreement_between_methods": {"the_level_lies": {"in the gap's upper half": "HSE06, DD-r²SCAN, HISS and r²SCAN"}, "the_lower_barrier_on_the_curves_is": {"the electron's": "HSE06, DD-r²SCAN, HISS and r²SCAN"}, "the_electron's_capture_is": {"inverted": "HSE06, DD-r²SCAN, HISS and r²SCAN"}, "the_hole's_capture_is": {"inverted": "HSE06, DD-r²SCAN, HISS and r²SCAN"}, "range_of_λ_among_the_hybrids_as_percent_of_its_mean": 7}, "atoms_in_HSE06": {"orbital_that_takes_the_carrier": "By Löwdin's projections at x = 0.5 and one k-point, which can make like atoms differ, it has 88% on V1 (mostly d), and 0% on the half of the atoms that is furthest from the defect.", "bonds_and_near_distances_that_change_most_Å_from_+1_to_0": ["Mg4–O4 2.185 → 2.075", "Mg1–O3 2.185 → 2.075", "Mg2–O1 2.186 → 2.075", "O2–Mg3 2.185 → 2.075", "O6–Mg5 2.184 → 2.075", "Mg6–O5 2.184 → 2.075"], "columns": "atom | place at x = 0, in Å from the defect's middle | move to x = 1, in Å | moments at x = 0 and 1, in μB | Bader charges likewise", "nearest_atoms": ["V1 | 0.00 0.00 0.00 | 0.00 0.00 0.00 | 1.76 2.56 | 1.94 1.45", "O1 | 0.00 0.00 -2.04 | 0.00 0.00 -0.10 | 0.03 0.04 | -1.64 -1.69", "O2 | 2.04 0.00 0.00 | 0.10 0.00 0.00 | 0.03 0.04 | -1.64 -1.69", "O3 | 0.00 0.00 2.04 | 0.00 0.00 0.10 | 0.03 0.04 | -1.64 -1.69", "O4 | -2.04 0.00 0.00 | -0.10 0.00 0.00 | 0.03 0.04 | -1.64 -1.69", "O5 | 0.00 2.04 0.00 | 0.00 0.09 0.00 | 0.03 0.04 | -1.64 -1.69", "O6 | 0.00 -2.04 0.00 | 0.00 -0.09 0.00 | 0.03 0.04 | -1.64 -1.69", "Mg1 | 0.00 0.00 4.23 | 0.00 0.00 -0.01 | 0.00 0.00 | 1.74 1.74", "Mg2 | 0.00 0.00 -4.23 | 0.00 0.00 0.01 | 0.00 0.00 | 1.74 1.74", "Mg3 | 4.23 0.00 0.00 | -0.01 0.00 0.00 | 0.00 0.00 | 1.74 1.74", "Mg4 | -4.23 0.00 0.00 | 0.01 0.00 0.00 | 0.00 0.00 | 1.74 1.74", "Mg5 | 0.00 -4.23 0.00 | 0.00 0.01 0.00 | 0.00 0.00 | 1.74 1.74", "Mg6 | 0.00 4.23 0.00 | 0.00 -0.01 0.00 | 0.00 0.00 | 1.74 1.74"]}, "curves_in_HSE06": {"columns": "x | Q in u½Å | the cell's energy in eV above its own minimum, of V_Mg(+1) | of V_Mg(0). Brackets mark a point that the curve leaves out, as one charge's electrons are changing their state there or before it, and a dash one that wasn't obtained.", "points": ["-1.65 | -1.79 | 2.613 | (5.585)", "-1.23 | -1.33 | 1.410 | (4.357)", "-0.81 | -0.88 | 0.608 | 2.904", "-0.40 | -0.44 | 0.145 | 1.721", "0.00 | 0.00 | 0.000 | 0.871", "0.25 | 0.27 | 0.055 | 0.488", "0.50 | 0.54 | 0.216 | 0.217", "0.75 | 0.81 | 0.483 | 0.054", "1.00 | 1.08 | 0.852 | 0.000", "1.40 | 1.52 | 1.657 | 0.140", "1.83 | 1.99 | 2.805 | 0.601", "2.27 | 2.46 | 4.270 | 1.404", "2.72 | 2.95 | 6.118 | 2.607"]}, "host_crystal": {"primitive_cell_Å": ["2.1019 -2.1019 0.0000", "-2.1019 0.0000 -2.1019", "2.1019 2.1019 0.0000"], "supercell_matrix": [[1, 4, 5], [-1, -2, 3], [3, -2, -1]], "nearest_image_Å": 12.6, "means_over_directions_in_r²SCAN": {"optical_permittivity": 3.01, "static_permittivity": 9.8, "mean_longitudinal_optical_phonon_meV": 89}, "masses_of_one_band_and_valley_in_HSE06": {"electron": {"density_of_states": 0.36, "harmonic_mean": 0.36}, "hole": {"density_of_states": 2.3, "harmonic_mean": 0.86}}}, "notes_on_the_results": {"notes_with_values_in_HSE06_unless_they_name_another_method": ["In r²SCAN the carrier changes its orbital on the defect between the minima. The curves keep to one orbital, so barriers beyond that change are less sure."]}, "run_times": ["HSE06 relaxation and search for lower electronic states in our DFT code, 3 runs (160 atoms): 20 to 71 s each on one H100.", "HSE06 in our DFT code: both charges' relaxations, the points of both curves, and the searches for lower electronic states (160 atoms): 426 s on one H100.", "HSE06 relaxation of the perfect supercell, and band edges in the primitive cell, in our DFT code (160 atoms): 14 s on one H200.", "HSE06 electron–phonon couplings with the band edges in our DFT code (160 atoms): 93 s on one H100.", "DD-r²SCAN in our DFT code: both charges' relaxations, the points of both curves, and the searches for lower electronic states (160 atoms): 315 s on one H100.", "DD-r²SCAN relaxation of the perfect supercell, and band edges in the primitive cell, in our DFT code (160 atoms): 20 s on one H200.", "HISS in our DFT code: both charges' relaxations, the points of both curves, and the searches for lower electronic states (160 atoms): 289 s on one H100.", "HISS relaxation of the perfect supercell, and band edges in the primitive cell, in our DFT code (160 atoms): 35 s on one H200.", "r²SCAN in our DFT code: both charges' relaxations, the points of both curves, and the searches for lower electronic states (160 atoms): 985 s on 32 vCPUs (Intel Xeon 6975P-C).", "r²SCAN relaxation of the perfect supercell, and band edges in the primitive cell, in our DFT code (160 atoms): 13 s on 32 vCPUs (AMD EPYC)."]}